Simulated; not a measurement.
{"formula": "LaAgTe2", "space_group": "P2/m", "property": "effective masses", "method": {"name": "r²SCAN+rVV10 without spin–orbit coupling or phonons, as the bare bands' conductivity masses, averaged over each edge's carriers at 300 K", "program": "The DFT code and BoltzTraP2 26.3.1", "known_error": "In our tests against HSE06 with spin–orbit coupling, r²SCAN's mean masses were 8% off for the electrons of 12 semiconductors and 13% off for the holes of nine, which were mostly too light."}, "notes": ["A carrier's mass is the harmonic mean over directions.", "The distance to the next band is the least at one k-point, among the states within 0.1 eV of the edge.", "Spin–orbit coupling on its heavy atoms can change the masses markedly.", "Coordinates of k are in the reciprocal axes of the conventional cell.", "The remaining notes are on the crystal's structure and ground state.", "r²SCAN+rVV10 puts Cu's and Ag's filled d levels too high, so such a compound's gap is typically 0.6 to 1.1 eV too narrow, and can close.", "With spin–orbit coupling a gap in r²SCAN+rVV10 is usually too narrow, so it needn't be nearer the real one than the gap without."], "structure": {"cell": {"a": 7.242, "b": 4.625, "c": 7.984, "beta": 91.77}, "sites": [["Ag", "2m", 0.3612, 0, 0.3456], ["La", "1a", 0, 0, 0], ["La", "1f", 0, 0.5, 0.5], ["Te", "2m", 0.2483, 0, 0.6791], ["Te", "2n", 0.2538, 0.5, 0.1674]], "relaxed_in": "r²SCAN+rVV10", "starting_structure": "a calculated one, made by putting other elements into a structure from the Materials Project or the Crystallography Open Database and relaxing it with the learned potential PET-OMat"}, "values": {"electron_mass_mₑ": 0.44, "electron_masses_by_direction_mₑ": {"at 21° from [10−1]": 0.28, "at 15° from [101]": 0.53, "along b": 0.7}, "electron_density_of_states_mass_mₑ": 0.44, "effective_density_of_conduction_states_at_300_K_per_cm3": 7.3e+18, "conduction_bottom_at": "zone-boundary point k = (0.5, 0.5, −0.5)", "distance_to_the_next_conduction_band_eV": 0.51, "hole_mass_mₑ": 0.87, "hole_masses_by_direction_mₑ": {"at 12° from the normal to the bc plane": 0.55, "across that direction": 1.2}, "hole_density_of_states_mass_mₑ": 1.5, "effective_density_of_valence_states_at_300_K_per_cm3": 4.6e+19, "valence_top_at": "Γ", "distance_to_the_next_valence_band_eV": 0.0}, "ground_state": {"method": "r²SCAN+rVV10", "program": "dft", "energy_above_hull_meV_per_atom": 68, "magnetic_order": "none"}, "notes_on_the_results": {"notes": ["The remaining notes are on the crystal's structure and ground state.", "Another structure of this formula, one from Alexandria in space group P2_1/c, lies 62 meV per atom below the crystal."]}, "run_times": {"this_property": ["r²SCAN+rVV10 single point with band energies, 6 runs (8 atoms, 48 k-points): from 7 s (bands at 64 k-points) to 16 s (bands at 320 k-points) on 16 vCPUs (AMD EPYC), summing to 81 s.", "BoltzTraP2, band interpolation and Boltzmann transport (8 atoms, 4 bands, 762 irreducible k-points): 24 s on 4 vCPUs (Intel Xeon).", "Together these used 23 vCPU-minutes."]}}